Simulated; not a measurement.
{"formula": "RbLi2Ga2(BO3)3", "space_group": "P2/c", "property": "lattice thermal conductivity", "of": {"temperature_K": 600}, "method": {"name": "the phonons' Boltzmann equation with three-phonon, four-phonon and isotope scattering, and wave-like tunnelling between branches, on forces from r²SCAN", "program": "The DFT code, and phono3py 4.13, with our own scripts for the force constants, the four-phonon rates and the isotopes' scattering", "known_error": "In our test of r²SCAN near 300 K on 7 crystals with such strongly damped phonons, it was typically a factor of 1.4 from the measured value, and mostly too low. Our first tests had four-phonon rates from the quartic constants alone. With this record's method, on r²SCAN's or r²SCAN+rVV10's forces from the DFT code, 68 crystals' conductivities near 300 K lay a median of 12% above their measured values, and missed them by a factor of 1.3 on average. Most of those have no molecular ion."}, "notes": ["The conductivity is a mean over directions, for the perfect lattice as it is at 0 K, whether or not that survives to this temperature.", "The force constants were fitted to the forces in 70 randomly displaced supercells, with Born charges found by perturbation theory with r²SCAN.", "The strongest bonds set the cubic forces' share, which says little of a loosely held atom.", "The carriers' medians are weighted by the heat that each mode carries, and that of the free path needn't be the product of the other two. These medians follow whichever modes still carry the heat, so more scattering can raise them.", "The carriers' speed along a direction is only its part that way, and the figures that name no direction are of the mean.", "Branches are counted from the lowest at each wavevector.", "The phonons' mesh has 147 wavevectors, and a listed mode's share of the heat is that of all its equivalent wavevectors together. The modes nearest Γ also stand for the longer waves that the mesh misses, so their shares, and those of the lowest frequencies, depend on the mesh. The four-phonon rates are sampled at random, so the lifetime and share of a mode that is scattered mostly that way can be far off.", "Tunnelling between branches is in the conductivity, and is left out of the shares of the heat and of the medians.", "Wavevectors q are in the reciprocal axes of the conventional cell.", "The remaining notes are on the crystal's structure and ground state.", "The gap in r²SCAN is typically 20 to 30% too narrow, by our tests."], "caution": "Some of these results are doubtful; see the notes after them.", "values": {"conductivity_W_per_m_K": 1.4, "conductivity_by_axis_W_per_m_K": {"a": 1.4, "b": 1.6, "c": 1.2}, "principal_conductivities_W_per_m_K": [0.82, 1.6, 1.8], "isotopically_pure_conductivity_W_per_m_K": 1.4, "conductivity_in_100_nm_grains_W_per_m_K": 1.3, "conductivity_by_axis_within_one_100_nm_grain_W_per_m_K": {"a": 1.3, "b": 1.5, "c": 1.1}, "frequency_below_which_heat_is_carried_in_100_nm_grains_cm-1": {"50%": 77, "90%": 252}, "percent_of_heat_by_the_lowest_three_branches_in_100_nm_grains": 40, "lattice_thermal_diffusivity_mm2_per_s": 0.46, "isochoric_heat_capacity_MJ_per_m3_K": 3.02, "heat_carriers": {"median_free_path_nm": 3.8, "median_speed_km_per_s": 2.1, "median_lifetime_ps": 1.7, "percent_of_heat_capacity_that_carries_half_the_heat": 1.2}, "heat_carriers_along_the_best_direction": {"median_speed_km_per_s": 1.7, "median_lifetime_ps": 2.3, "percent_of_heat_capacity_that_carries_half_the_heat": 0.45}, "heat_carriers_along_the_worst_direction": {"median_speed_km_per_s": 1.4, "median_lifetime_ps": 4.1, "percent_of_heat_capacity_that_carries_half_the_heat": 0.32}, "frequency_below_which_heat_is_carried_cm-1": {"50%": 68, "90%": 242}, "percent_of_heat_by_frequency_cm-1": {"0 to 100": 63, "100 to 200": 21, "200 to 300": 9, "300 to 400": 0, "400 to 500": 1, "500 to 600": 1, "over 600": 4}, "percent_of_heat_by_branch": {"1": 18, "2": 16, "3": 10, "4": 4, "5": 2, "6": 2, "7 to 102": 49}, "modes_that_carry_the_most_heat": [{"branch": 3, "at": "q = (1/7, 0, 0)", "equivalent_wavevectors": 2, "frequency_cm-1": 38, "speed_km_per_s": 6.2, "lifetime_ps": 6.1, "percent_of_heat": 6.0}, {"branch": 2, "at": "q = (1/7, 1/7, 0)", "equivalent_wavevectors": 4, "frequency_cm-1": 44, "speed_km_per_s": 4.0, "lifetime_ps": 4.1, "percent_of_heat": 3.7}, {"branch": 2, "at": "q = (1/7, 0, 0)", "equivalent_wavevectors": 2, "frequency_cm-1": 20, "speed_km_per_s": 2.6, "lifetime_ps": 19, "percent_of_heat": 3.3}, {"branch": 4, "at": "q = (0, 0, 1/3)", "equivalent_wavevectors": 2, "frequency_cm-1": 49, "speed_km_per_s": 4.2, "lifetime_ps": 3.8, "percent_of_heat": 2.2}, {"branch": 1, "at": "q = (0, 0, 1/3)", "equivalent_wavevectors": 2, "frequency_cm-1": 23, "speed_km_per_s": 2.7, "lifetime_ps": 9.1, "percent_of_heat": 2.2}, {"branch": 1, "at": "q = (0, 1/7, 0)", "equivalent_wavevectors": 2, "frequency_cm-1": 23, "speed_km_per_s": 2.2, "lifetime_ps": 12, "percent_of_heat": 2.1}, {"branch": 1, "at": "q = (0, 1/7, 1/3)", "equivalent_wavevectors": 4, "frequency_cm-1": 31, "speed_km_per_s": 2.2, "lifetime_ps": 7.7, "percent_of_heat": 2.1}, {"branch": 2, "at": "q = (0, 1/7, 0)", "equivalent_wavevectors": 2, "frequency_cm-1": 31, "speed_km_per_s": 3.3, "lifetime_ps": 4.5, "percent_of_heat": 1.7}], "heat_capacity_weighted_anharmonic_linewidth_percent_of_frequency": 4.4, "cubic_forces_at_classical_thermal_displacements_percent_of_harmonic": 21, "four_phonon_percent_of_heat_carrying_phonons_scattering": 17, "tunnelling_percent_of_conductivity": 39}, "structure": {"cell": {"a": 6.277, "b": 4.957, "c": 12.746, "beta": 91.27}, "sites": [["Rb", "2e", 0, 0.2066, 0.25], ["Li", "4g", 0.4962, 0.1713, 0.3656], ["Ga", "4g", 0.2348, 0.3166, 0.5643], ["B", "2f", 0.5, 0.6658, 0.25], ["B", "4g", 0.195, 0.184, 0.9587], ["O", "2f", 0.5, 0.3971, 0.25], ["O", "4g", 0.0447, 0.3007, 0.8938], ["O", "4g", 0.242, 0.0883, 0.4495], ["O", "4g", 0.3022, 0.331, 0.0349], ["O", "4g", 0.4007, 0.179, 0.6712]], "relaxed_in": "r²SCAN", "starting_structure": "a measured one from the Crystallography Open Database"}, "ground_state": {"method": "r²SCAN", "program": "dft", "energy_above_hull_meV_per_atom": 4, "magnetic_order": "none"}, "notes_on_the_results": {"notes": ["The isotopes' scattering is by Tamura's formula, with each atom's density of modes from our own sum over 9,803 wavevectors, in place of phono3py's widths.", "The four-phonon rates are our own sum of the golden rule. Beside the quartic constants, their amplitude has the cubic ones in second order, which cancel much of the quartic term where stiff bonds swing.", "Resonances, which the three-phonon rates already count, are subtracted from the four-phonon ones, and a rate that then falls below zero is set to zero.", "The direction of the lowest principal value lies 38° from c.", "The conductivity along c may not be converged, since the mesh of phonons has no more wavevectors along c than the coarser one that checks it.", "The conductivity would be 14% higher without four-phonon scattering, and unchanged in the relaxation-time approximation.", "Our own correction for the longest sound waves, which phono3py's mesh samples poorly, gives 9% of the conductivity.", "The grains' walls are taken to scatter every phonon. The conductivity in grains includes 0.54 W/(m K) of tunnelling, which was calculated again with the walls' scattering added to the modes' widths. The values by axis within one grain include tunnelling.", "Tunnelling isn't calculated again for the mean values without four-phonon scattering and with one isotope of each element, but is held at 0.54 W/(m K).", "By the fitted force constants, the lowest optical mode at Γ is 53 cm⁻¹, moving the atoms mostly along a, with 86% of its kinetic energy on Rb; and the lowest mode of the waves that double the cell, at q = (0, 0, 1/2), is 34 cm⁻¹, moving the atoms mostly along a, with 34% of its kinetic energy on Ga, 33% on O and 23% on Rb. Under 40 cm⁻¹ the fit can be off by tens of cm⁻¹, and can hide a weak instability. A mode can be low because its atoms are heavy, so these shares needn't show which atom is held most loosely.", "At 600 K its phonons are strongly damped. Heat then also shifts their frequencies, which is left out, and can change the value by a third or more.", "A separate calculation of its harmonic spectrum, by frozen waves, found no imaginary mode at its own wavevectors."]}, "run_times": {"this_property": ["Drawing of randomly displaced supercells: 5 s on 4 vCPUs (AMD EPYC).", "r²SCAN single point, 72 runs: from 6 s (102 atoms, 3 k-points) to 41 s (170 atoms, 6 k-points) on 16 vCPUs, summing to 17 min.", "r²SCAN single point, 2 runs (136 atoms, 1 k-point): 23 to 25 s each on 4 vCPUs (AMD EPYC).", "r²SCAN DFPT permittivity and Born charges with their ground state (34 atoms, 24 k-points, further k-points of its own for the field's response): 31 s on 16 vCPUs (AMD EPYC).", "phono3py and our own script, phonon Boltzmann transport with three-phonon scattering and randomly sampled four-phonon processes, after a fit of force constants to given forces (34 atoms, 147 three-phonon q-points): 21 min on 16 vCPUs (AMD EPYC).", "Together these used 10 vCPU-hours."]}}